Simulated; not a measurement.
{"formula": "K2Na(CO3)(HCO3)·2H2O", "space_group": "Pnma", "property": "phonon spectrum", "method": {"name": "harmonic phonons by finite displacements in r²SCAN+rVV10", "program": "The DFT code for the forces and phonopy 4.13 for the interpolation, with our own scripts for the force constants and sums", "known_error": "In our tests of r²SCAN on insulators without moments, the highest optical frequency at Γ, without any longitudinal shift, was typically 1.3% from the measured one (91 crystals) and the entropy at 298 K 1.2% (62), with nine in ten within about 6 and 4%, but one soft polar mode was 30% too low."}, "notes": ["The force constants are from frozen waves at 8 distinct wavevectors, on a superlattice that is at least 15 Å across.", "The LO–TO splitting is from Born charges and ε∞ found by perturbation theory with r²SCAN.", "The optical frequencies at Γ are without the shift of the longitudinal modes.", "The sums over the modes are given whether or not the crystal survives to each temperature, and leave out anharmonicity and thermal expansion.", "An instability between the calculated wavevectors could be missed, as could a weak one to a uniform strain.", "The Debye temperature is that of a Debye spectrum with the same mean frequency, and can lie far from the usual one, which rests on the sound waves.", "The dispersion's lines are in the reciprocal axes of the conventional cell, and run from Γ up to the wave that doubles the primitive cell. A point with * is interpolated, which is least sure for the lowest branches, and can make a real mode imaginary. At ζ = 0 the longitudinal modes have their shift for that direction. Only the lowest and the highest modes are listed, and … stands for the rest.", "Wavevectors q are in the reciprocal axes of the conventional cell.", "The remaining notes are on the crystal's structure and ground state.", "The gap in r²SCAN+rVV10 is typically 20 to 30% too narrow, by our tests."], "structure": {"cell": {"a": 9.144, "b": 7.772, "c": 11.396}, "sites": [["K", "8d", 0.1984, 0.0115, 0.1174], ["Na", "4c", 0.4667, 0.25, 0.8376], ["H", "4c", 0.4983, 0.25, 0.5346], ["H", "8d", 0.0388, 0.622, 0.703], ["H", "8d", 0.0966, 0.113, 0.3804], ["C", "4c", 0.1668, 0.25, 0.8572], ["C", "4c", 0.3415, 0.25, 0.3748], ["O", "4c", 0.0202, 0.25, 0.8739], ["O", "4c", 0.2085, 0.25, 0.7517], ["O", "4c", 0.234, 0.25, 0.4476], ["O", "4c", 0.249, 0.25, 0.9458], ["O", "4c", 0.32, 0.25, 0.2633], ["O", "4c", 0.4751, 0.25, 0.4127], ["O", "8d", 0.0241, 0.0414, 0.34]], "relaxed_in": "r²SCAN+rVV10", "starting_structure": "a calculated one from the Materials Project"}, "values": {"has_imaginary_modes": false, "highest_frequency_cm-1": 3507, "optical_frequencies_at_gamma_cm-1": [43, 46, 51, 58, 60, 73, 78, 80, 83, 83, 89, 89, 92, 94, 94, 94, 94, 96, 98, 100, 101, 101, 101, 102, 105, 107, 107, 107, 109, 110, 114, 114, 119, 121, 123, 124, 129, 129, 130, 133, 135, 137, 139, 140, 140, 140, 142, 142, 143, 146, 148, 149, 150, 151, 151, 155, 156, 156, 162, 163, 164, 165, 170, 170, 174, 179, 181, 186, 186, 189, 190, 190, 190, 194, 195, 197, 197, 198, 199, 200, 206, 217, 221, 223, 227, 229, 233, 245, 246, 254, 257, 270, 270, 310, 310, 314, 314, 323, 326, 330, 341, 349, 350, 356, 358, 640, 641, 648, 648, 648, 649, 649, 650, 664, 669, 669, 675, 685, 685, 689, 689, 699, 700, 701, 708, 715, 716, 717, 721, 732, 732, 733, 740, 760, 763, 765, 774, 792, 796, 801, 806, 819, 825, 831, 834, 834, 834, 834, 835, 867, 867, 870, 871, 1025, 1026, 1027, 1028, 1079, 1080, 1080, 1080, 1210, 1210, 1226, 1226, 1278, 1288, 1308, 1332, 1416, 1417, 1432, 1440, 1450, 1452, 1453, 1456, 1519, 1520, 1523, 1564, 1632, 1633, 1634, 1636, 1681, 1686, 1699, 1700, 1742, 1743, 1743, 1744, 2064, 2075, 2094, 2158, 3350, 3351, 3354, 3356, 3389, 3390, 3391, 3392, 3417, 3424, 3426, 3426, 3449, 3454, 3492, 3492], "highest_longitudinal_frequency_at_gamma_cm-1": 3507, "frequencies_at_zone_boundary_cm-1": {"q = (1/2, 0, 0)": [28, 28, 49, 49, 53, 53, 70, 70, 72, 72, 73, 73, 85, 85, 87, 87, 91, 91, 92, 92, 94, 94, 98, 98, 102, 102, 103, 103, 109, 109, 112, 112, 114, 114, 119, 119, 119, 119, 126, 126, 132, 132, 133, 133, 135, 135, 138, 138, 139, 139, 140, 140, 147, 147, 150, 150, 151, 151, 156, 156, 159, 159, 167, 167, 171, 171, 172, 172, 176, 176, 188, 188, 190, 190, 194, 194, 195, 195, 197, 197, 198, 198, 204, 204, 220, 220, 224, 224, 241, 241, 245, 245, 264, 264, 269, 269, 312, 312, 313, 313, 327, 327, 338, 338, 350, 350, 357, 357, 640, 640, 648, 648, 648, 648, 650, 650, 666, 666, 674, 674, 685, 685, 688, 688, 700, 700, 704, 704, 716, 716, 719, 719, 732, 732, 737, 737, 761, 761, 772, 772, 794, 794, 805, 805, 827, 827, 834, 834, 834, 834, 840, 840, 868, 868, 869, 869, 1026, 1026, 1028, 1028, 1079, 1079, 1080, 1080, 1210, 1210, 1226, 1226, 1284, 1284, 1351, 1351, 1415, 1415, 1442, 1442, 1458, 1458, 1464, 1464, 1522, 1522, 1538, 1538, 1633, 1633, 1635, 1635, 1682, 1682, 1706, 1706, 1742, 1742, 1744, 1744, 2069, 2069, 2123, 2123, 3351, 3351, 3355, 3355, 3389, 3389, 3392, 3392, 3421, 3421, 3429, 3429, 3472, 3472, 3492, 3492], "q = (0, 0, 1/2)": [29, 29, 30, 30, 59, 59, 61, 61, 66, 66, 82, 82, 88, 88, 93, 93, 94, 94, 94, 94, 96, 96, 99, 99, 99, 99, 104, 104, 108, 108, 111, 111, 111, 111, 115, 115, 118, 118, 125, 125, 130, 130, 132, 132, 139, 139, 140, 140, 141, 141, 142, 142, 146, 146, 153, 153, 155, 155, 160, 160, 160, 160, 161, 161, 166, 166, 176, 176, 179, 179, 186, 186, 186, 186, 195, 195, 195, 195, 196, 196, 200, 200, 207, 207, 219, 219, 225, 225, 231, 231, 253, 253, 257, 257, 273, 273, 309, 309, 315, 315, 327, 327, 339, 339, 350, 350, 358, 358, 640, 640, 648, 648, 649, 649, 649, 649, 665, 665, 674, 674, 686, 686, 689, 689, 699, 699, 705, 705, 716, 716, 725, 725, 731, 731, 738, 738, 762, 762, 773, 773, 793, 793, 804, 804, 821, 821, 834, 834, 834, 834, 834, 834, 867, 867, 870, 870, 1025, 1025, 1027, 1027, 1079, 1079, 1080, 1080, 1210, 1210, 1226, 1226, 1283, 1283, 1330, 1330, 1418, 1418, 1437, 1437, 1450, 1450, 1475, 1475, 1521, 1521, 1552, 1552, 1632, 1632, 1635, 1635, 1688, 1688, 1704, 1704, 1743, 1743, 1744, 1744, 2070, 2070, 2172, 2172, 3350, 3350, 3355, 3355, 3389, 3389, 3392, 3392, 3421, 3421, 3426, 3426, 3451, 3451, 3500, 3500], "q = (1/2, 0, 1/2)": [31, 31, 49, 49, 51, 51, 68, 68, 75, 75, 77, 77, 82, 82, 85, 85, 86, 86, 89, 89, 96, 96, 103, 103, 104, 104, 105, 105, 108, 108, 111, 111, 117, 117, 120, 120, 121, 121, 124, 124, 127, 127, 131, 131, 136, 136, 137, 137, 139, 139, 140, 140, 147, 147, 152, 152, 152, 152, 158, 158, 161, 161, 167, 167, 168, 168, 172, 172, 179, 179, 187, 187, 189, 189, 195, 195, 195, 195, 198, 198, 198, 198, 199, 199, 221, 221, 223, 223, 239, 239, 244, 244, 266, 266, 274, 274, 312, 312, 313, 313, 327, 327, 337, 337, 350, 350, 358, 358, 640, 640, 648, 648, 649, 649, 650, 650, 666, 666, 674, 674, 686, 686, 687, 687, 700, 700, 703, 703, 716, 716, 719, 719, 732, 732, 737, 737, 762, 762, 772, 772, 796, 796, 801, 801, 827, 827, 834, 834, 834, 834, 841, 841, 868, 868, 869, 869, 1026, 1026, 1027, 1027, 1079, 1079, 1080, 1080, 1210, 1210, 1226, 1226, 1284, 1284, 1328, 1328, 1415, 1415, 1439, 1439, 1456, 1456, 1479, 1479, 1521, 1521, 1537, 1537, 1632, 1632, 1634, 1634, 1688, 1688, 1704, 1704, 1743, 1743, 1744, 1744, 2069, 2069, 2134, 2134, 3351, 3351, 3355, 3355, 3389, 3389, 3392, 3392, 3421, 3421, 3429, 3429, 3472, 3472, 3489, 3489], "q = (0, 1/2, 0)": [44, 44, 45, 45, 58, 58, 76, 76, 78, 78, 85, 85, 86, 86, 88, 88, 96, 96, 100, 100, 100, 100, 106, 106, 108, 108, 108, 108, 108, 108, 113, 113, 114, 114, 119, 119, 121, 121, 124, 124, 128, 128, 135, 135, 137, 137, 137, 137, 141, 141, 141, 141, 148, 148, 151, 151, 156, 156, 158, 158, 164, 164, 167, 167, 168, 168, 169, 169, 174, 174, 186, 186, 189, 189, 193, 193, 197, 197, 204, 204, 206, 206, 212, 212, 216, 216, 223, 223, 233, 233, 248, 248, 256, 256, 270, 270, 284, 284, 289, 289, 324, 324, 333, 333, 367, 367, 370, 370, 643, 643, 648, 648, 649, 649, 651, 651, 666, 666, 672, 672, 686, 686, 688, 688, 701, 701, 706, 706, 717, 717, 718, 718, 732, 732, 736, 736, 763, 763, 764, 764, 790, 790, 800, 800, 821, 821, 832, 832, 838, 838, 839, 839, 867, 867, 870, 870, 1025, 1025, 1027, 1027, 1079, 1079, 1080, 1080, 1218, 1218, 1221, 1221, 1291, 1291, 1308, 1308, 1426, 1426, 1435, 1435, 1442, 1442, 1454, 1454, 1519, 1519, 1540, 1540, 1632, 1632, 1639, 1639, 1689, 1689, 1691, 1691, 1741, 1741, 1742, 1742, 2078, 2078, 2108, 2108, 3354, 3354, 3361, 3361, 3391, 3391, 3398, 3398, 3419, 3419, 3424, 3424, 3451, 3451, 3491, 3491], "q = (0, 1/2, 1/2)": [49, 49, 54, 54, 58, 58, 64, 64, 80, 80, 83, 83, 87, 87, 92, 92, 94, 94, 97, 97, 100, 100, 104, 104, 109, 109, 110, 110, 111, 111, 113, 113, 116, 116, 116, 116, 123, 123, 126, 126, 132, 132, 134, 134, 135, 135, 136, 136, 140, 140, 143, 143, 147, 147, 153, 153, 154, 154, 160, 160, 160, 160, 165, 165, 168, 168, 172, 172, 176, 176, 183, 183, 186, 186, 190, 190, 203, 203, 204, 204, 208, 208, 210, 210, 213, 213, 218, 218, 233, 233, 252, 252, 258, 258, 270, 270, 284, 284, 287, 287, 328, 328, 330, 330, 367, 367, 369, 369, 642, 642, 648, 648, 650, 650, 653, 653, 666, 666, 672, 672, 687, 687, 688, 688, 701, 701, 707, 707, 717, 717, 719, 719, 732, 732, 736, 736, 762, 762, 764, 764, 790, 790, 801, 801, 821, 821, 832, 832, 838, 838, 839, 839, 867, 867, 870, 870, 1025, 1025, 1027, 1027, 1080, 1080, 1080, 1080, 1218, 1218, 1219, 1219, 1296, 1296, 1307, 1307, 1429, 1429, 1431, 1431, 1443, 1443, 1465, 1465, 1526, 1526, 1530, 1530, 1632, 1632, 1638, 1638, 1688, 1688, 1694, 1694, 1741, 1741, 1742, 1742, 2096, 2096, 2099, 2099, 3354, 3354, 3360, 3360, 3391, 3391, 3396, 3396, 3419, 3419, 3425, 3425, 3450, 3450, 3493, 3493], "q = (1/2, 1/2, 1/2)": [54, 54, 54, 54, 71, 71, 71, 71, 75, 75, 75, 75, 84, 84, 84, 84, 92, 92, 92, 92, 99, 99, 99, 99, 109, 109, 109, 109, 113, 113, 113, 113, 121, 121, 121, 121, 125, 125, 125, 125, 134, 134, 134, 134, 135, 135, 135, 135, 142, 142, 142, 142, 148, 148, 148, 148, 156, 156, 156, 156, 166, 166, 166, 166, 169, 169, 169, 169, 184, 184, 184, 184, 188, 188, 188, 188, 196, 196, 196, 196, 208, 208, 208, 208, 216, 216, 216, 216, 243, 243, 243, 243, 268, 268, 268, 268, 285, 285, 285, 285, 330, 330, 330, 330, 368, 368, 368, 368, 645, 645, 645, 645, 651, 651, 651, 651, 671, 671, 671, 671, 685, 685, 685, 685, 704, 704, 704, 704, 718, 718, 718, 718, 734, 734, 734, 734, 763, 763, 763, 763, 794, 794, 794, 794, 830, 830, 830, 830, 839, 839, 839, 839, 869, 869, 869, 869, 1027, 1027, 1027, 1027, 1080, 1080, 1080, 1080, 1219, 1219, 1219, 1219, 1304, 1304, 1304, 1304, 1429, 1429, 1429, 1429, 1459, 1459, 1459, 1459, 1526, 1526, 1526, 1526, 1634, 1634, 1634, 1634, 1693, 1693, 1693, 1693, 1742, 1742, 1742, 1742, 2094, 2094, 2094, 2094, 3356, 3356, 3356, 3356, 3393, 3393, 3393, 3393, 3421, 3421, 3421, 3421, 3477, 3477, 3477, 3477], "q = (1/2, 1/2, 0)": [60, 60, 60, 60, 66, 66, 66, 66, 76, 76, 76, 76, 85, 85, 85, 85, 91, 91, 91, 91, 100, 100, 100, 100, 108, 108, 108, 108, 110, 110, 110, 110, 118, 118, 118, 118, 127, 127, 127, 127, 133, 133, 133, 133, 138, 138, 138, 138, 143, 143, 143, 143, 147, 147, 147, 147, 155, 155, 155, 155, 165, 165, 165, 165, 171, 171, 171, 171, 184, 184, 184, 184, 188, 188, 188, 188, 196, 196, 196, 196, 208, 208, 208, 208, 216, 216, 216, 216, 245, 245, 245, 245, 266, 266, 266, 266, 286, 286, 286, 286, 330, 330, 330, 330, 368, 368, 368, 368, 644, 644, 644, 644, 651, 651, 651, 651, 670, 670, 670, 670, 686, 686, 686, 686, 704, 704, 704, 704, 718, 718, 718, 718, 734, 734, 734, 734, 763, 763, 763, 763, 795, 795, 795, 795, 830, 830, 830, 830, 839, 839, 839, 839, 869, 869, 869, 869, 1027, 1027, 1027, 1027, 1080, 1080, 1080, 1080, 1219, 1219, 1219, 1219, 1309, 1309, 1309, 1309, 1427, 1427, 1427, 1427, 1456, 1456, 1456, 1456, 1526, 1526, 1526, 1526, 1635, 1635, 1635, 1635, 1692, 1692, 1692, 1692, 1742, 1742, 1742, 1742, 2092, 2092, 2092, 2092, 3356, 3356, 3356, 3356, 3393, 3393, 3393, 3393, 3420, 3420, 3420, 3420, 3477, 3477, 3477, 3477]}, "dispersion_cm-1": {"(ζ, 0, 0)": {"ζ = 0": [0, 0, 0, 43, 46, 51, 58, 60, 73, 78, 80, 83, 85, 89, 89, 92, 94, "…", 3432, 3449, 3489, 3492, 3492], "ζ = 1/4*": [13, 24, 39, 43, 46, 59, 62, 62, 70, 74, 77, 80, 83, 85, 87, "…", 3431, 3456, 3485, 3490, 3494], "ζ = 1/2": [28, 28, 49, 49, 53, 53, 70, 70, 72, 72, 73, 73, 85, 85, 87, 87, 91, 91, 92, 92, 94, 94, 98, 98, 102, 102, 103, 103, 109, 109, "…", 3391, 3391, 3421, 3421, 3429, 3429, 3472, 3472, 3492, 3492]}, "(0, ζ, 0)": {"ζ = 0": [0, 0, 0, 43, 46, 51, 58, 60, 73, 78, 80, 83, 83, 89, 89, 92, 94, "…", 3426, 3449, 3454, 3492, 3492], "ζ = 1/4*": [20, 21, 47, 53, 60, 60, 64, 69, 72, 72, 73, 78, 84, 88, 91, "…", 3426, 3449, 3453, 3491, 3492], "ζ = 1/2": [44, 44, 45, 45, 58, 58, 76, 76, 78, 78, 85, 85, 86, 86, 89, 89, 96, 96, 100, 100, 100, 100, 106, 106, 108, 108, 108, 108, 108, 108, "…", 3398, 3398, 3419, 3419, 3424, 3424, 3451, 3451, 3491, 3491]}, "(0, 0, ζ)": {"ζ = 0": [0, 0, 0, 43, 46, 51, 58, 60, 73, 78, 80, 83, 83, 89, 89, 92, 94, "…", 3426, 3449, 3454, 3492, 3507], "ζ = 1/4*": [16, 18, 27, 38, 49, 54, 59, 60, 68, 80, 80, 81, 86, 87, 91, "…", 3426, 3450, 3454, 3494, 3505], "ζ = 1/2": [29, 29, 30, 30, 59, 59, 61, 61, 66, 66, 82, 82, 88, 88, 93, 93, 94, 94, 94, 94, 96, 96, 99, 99, 99, 99, 104, 104, 108, 108, "…", 3392, 3392, 3421, 3421, 3426, 3426, 3451, 3451, 3500, 3500]}}, "density_of_states": {"bin_width_cm-1": 200, "percent_of_modes": [37, 13, 0, 16, 6, 4, 4, 6, 6, 0, 2, 0, 0, 0, 0, 0, 4, 4]}, "mean_frequency_cm-1": 800, "mean_frequency_by_element_cm-1": {"K": 129, "Na": 193, "H": 1670, "C": 995, "O": 452}, "debye_temperature_of_the_mean_frequency_K": 1536, "widest_gap_cm-1": 1164, "branch_groups": [{"branches": 96, "range_cm-1": [0, 276], "kinetic_energy_percent": {"O": 58, "K": 25, "Na": 11}}, {"branches": 4, "range_cm-1": [284, 315], "kinetic_energy_percent": {"O": 88}}, {"branches": 8, "range_cm-1": [323, 370], "kinetic_energy_percent": {"O": 70, "Na": 21}}, {"branches": 8, "range_cm-1": [640, 653], "kinetic_energy_percent": {"H": 51, "O": 43}}, {"branches": 4, "range_cm-1": [664, 675], "kinetic_energy_percent": {"O": 75, "H": 18}}, {"branches": 4, "range_cm-1": [684, 690], "kinetic_energy_percent": {"O": 87}}, {"branches": 4, "range_cm-1": [699, 708], "kinetic_energy_percent": {"H": 89}}, {"branches": 8, "range_cm-1": [715, 740], "kinetic_energy_percent": {"H": 56, "O": 41}}, {"branches": 4, "range_cm-1": [760, 775], "kinetic_energy_percent": {"H": 87, "O": 12}}, {"branches": 4, "range_cm-1": [789, 807], "kinetic_energy_percent": {"H": 85, "O": 13}}, {"branches": 8, "range_cm-1": [819, 841], "kinetic_energy_percent": {"H": 42, "C": 40, "O": 18}}, {"branches": 4, "range_cm-1": [867, 871], "kinetic_energy_percent": {"C": 74, "O": 20}}, {"branches": 4, "range_cm-1": [1025, 1029], "kinetic_energy_percent": {"O": 88, "C": 11}}, {"branches": 4, "range_cm-1": [1079, 1080], "kinetic_energy_percent": {"O": 99}}, {"branches": 4, "range_cm-1": [1210, 1226], "kinetic_energy_percent": {"H": 97}}, {"branches": 4, "range_cm-1": [1278, 1375], "kinetic_energy_percent": {"C": 58, "O": 36}}, {"branches": 8, "range_cm-1": [1415, 1495], "kinetic_energy_percent": {"C": 66, "O": 28}}, {"branches": 4, "range_cm-1": [1519, 1564], "kinetic_energy_percent": {"H": 48, "C": 33, "O": 19}}, {"branches": 4, "range_cm-1": [1632, 1641], "kinetic_energy_percent": {"H": 93}}, {"branches": 4, "range_cm-1": [1681, 1706], "kinetic_energy_percent": {"C": 47, "H": 37, "O": 16}}, {"branches": 4, "range_cm-1": [1741, 1745], "kinetic_energy_percent": {"H": 94}}, {"branches": 4, "range_cm-1": [2064, 2186], "kinetic_energy_percent": {"H": 83, "O": 10}}, {"branches": 4, "range_cm-1": [3350, 3362], "kinetic_energy_percent": {"H": 94}}, {"branches": 4, "range_cm-1": [3389, 3402], "kinetic_energy_percent": {"H": 94}}, {"branches": 4, "range_cm-1": [3417, 3432], "kinetic_energy_percent": {"H": 95}}, {"branches": 4, "range_cm-1": [3449, 3507], "kinetic_energy_percent": {"H": 93}}], "zero_point_energy_meV_per_atom": 148.9, "vibrational_free_energy_meV_per_atom": {"50 K": 149, "100 K": 147, "200 K": 137, "298 K": 121, "600 K": 45, "1000 K": -99}, "vibrational_entropy_J_per_K_mol_atoms": {"50 K": 1.8, "100 K": 5.9, "200 K": 12.8, "298 K": 18.0, "600 K": 29.5, "1000 K": 39.7}, "isochoric_heat_capacity_J_per_K_mol_atoms": {"50 K": 3.8, "100 K": 8.1, "200 K": 11.8, "298 K": 14.1, "600 K": 18.6, "1000 K": 21.3}, "isochoric_specific_heat_at_298_K_J_per_g_K": 0.986, "mean_on_site_force_constant_N_per_m": {"K": 45, "Na": 63, "H": 238, "C": 900, "O": 436}, "rms_displacement_along_one_axis_at_298_K_Å": {"K": 0.145, "Na": 0.149, "H": 0.184, "C": 0.123, "O": 0.158}, "rms_displacement_along_one_axis_at_0_K_Å": {"K": 0.063, "Na": 0.071, "H": 0.134, "C": 0.059, "O": 0.075}, "rms_displacement_by_axis_at_298_K_Å": {"K": {"a": 0.153, "b": 0.138, "c": 0.143}, "Na": {"a": 0.143, "b": 0.13, "c": 0.172}, "H": {"a": 0.176, "b": 0.179, "c": 0.197}, "C": {"a": 0.119, "b": 0.132, "c": 0.117}, "O": {"a": 0.139, "b": 0.182, "c": 0.149}}}, "ground_state": {"method": "r²SCAN+rVV10", "program": "dft", "energy_above_hull_meV_per_atom": 2, "magnetic_order": "none"}, "notes_on_the_results": {"notes": ["The zone's boundary is listed only where a wave doubles the cell. The softest mode there has 57% of its kinetic energy on O and 30% on K, and moves the atoms mostly along b. O moves furthest."]}, "run_times": {"this_property": ["r²SCAN+rVV10 single point, 270 runs: from 9 s (72 atoms, 16 k-points) to 1.8 min (144 atoms, 2×2×2 k-mesh) on 16 vCPUs, summing to 3.6 h.", "r²SCAN DFPT permittivity and Born charges with their ground state (72 atoms, 18 k-points, further k-points of its own for the field's response): 60 s on 16 vCPUs (Intel Xeon).", "phonopy, phonon spectrum and thermal properties from given force constants (72 atoms): 21 s on 4 vCPUs (AMD EPYC).", "phonopy, phonon density of states from given force constants (72 atoms): 6 s on 4 vCPUs (AMD EPYC).", "phonopy, phonon dispersion from given force constants (72 atoms): 4 s on 4 vCPUs (AMD EPYC).", "Together these used 57 vCPU-hours."]}}